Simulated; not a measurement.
{"material": "amorphous SiO₂/largely crystalline HfO₂ with an oxide layer of 75% Nb and 25% Zr", "family": "dipole layers between amorphous silica and largely crystalline hafnia", "design": {"dopant": "Nb", "codopant": "Zr", "share": 25}, "added_cations_1e14_per_cm2": {"Nb": 5.44, "Zr": 1.81}, "method": "Learned potentials made this structure. NEP89 quenched the two films, and PET-MAD relaxed them, and then, with every mass set to 25 u, melted the middle of the stack at 5000 K, held it at 3200 K for 4.5 ps, cooled it to 1400 K in 9 ps and then to 100 K, and relaxed it. r²SCAN at 500 eV (PAW, Γ point, dipole correction) then relaxed it for up to 12 steps, towards 0.12 eV/Å. Atoms tagged 0 stayed where the potentials put them, and those tagged 2 moved as one body. The undoped stacks' and crystalline oxides' values were calculated beforehand in the DFT code, with the same PAW files. A threshold shift is the vacuum step of a blank, which is the same stack with a layer of HfO₂, less this stack's.", "check_against_measurements": "This method missed its check: for six elements, differences between mean shifts were 0.32 V off, where 0.25 was allowed and predicting no change gives 0.44. That supports a large change's direction, and not its size. The other quantities are unchecked. No measured shift was compared for Nb. No measured shift was compared for Zr.", "limits": "There is no silicon channel, gate metal or fixed charge, and the layer was put at the interface by hand. The potentials have no explicit long-range electrostatics. PET-MAD's energies favour large dipoles more than r²SCAN's do, so it probably exaggerates differences between layers. The slab's free faces can set its gap. The melt's height is fixed by an assumed volume for each oxide, which the added thickness mostly repeats.", "note": "This is one small glass. Its step scatters from glass to glass by 0.6 to 1.2 V, depending on the layer, so only the mean of many is a prediction. A state's shares are as the DFT code divides it among the atoms, and another division would give other shares.", "zero_of_the_shifts": "The blank only adds HfO₂ to HfO₂, which should shift nothing, yet its vacuum step lies 0.26 ± 0.05 V from that of the stack with no layer, for an unknown cause. So the zero of these shifts is unsure by about that much, and those from the blank were mostly more negative than the measured ones. This layer's mean shift is negative from the blank and positive from the stack with no layer, so the calculation doesn't show which way it moves a threshold.", "threshold_shift_of_all_cells_V": {"mean": -0.156, "standard_error": 0.06, "cells": 126, "mean_from_the_stack_with_no_layer": 0.112}, "r2SCAN": {"vacuum_step_hafnia_less_silica_eV": -0.655, "slab_gap_eV": 3.153, "highest_filled_state_shares": {"Si": 0.0, "O": 0.96, "Hf": 0.04, "Nb": 0.0, "Zr": 0.0}, "lowest_empty_state_shares": {"Si": 0.0, "O": 0.3, "Hf": 0.01, "Nb": 0.66, "Zr": 0.02}, "threshold_shift_V": -1.366, "largest_force_left_eV_per_angstrom": 0.144, "dopants": {"Nb": {"effective_coordination_number": 4.29, "oxygen_bond_angstrom": 1.892, "share_of_its_oxygens_on_Si": 0.27, "share_of_its_oxygens_on_Hf": 0.36}, "Zr": {"effective_coordination_number": 4.75, "oxygen_bond_angstrom": 2.052, "share_of_its_oxygens_on_Si": 0.09, "share_of_its_oxygens_on_Hf": 0.55}}, "Si_O_Si_bridges": 44, "oxygens_on_one_Si": 8, "O_O_bonds": 0}, "structure_from_the_learned_potentials": {"cell_angstrom": [10.5, 10.5, 30.0], "elements": "Si O O Si O O Si O O O O O O O O O O O Si Si O Si O O O O Si Si O O Si O O Si Si O Si O Si Si O O O O Si Si O O O O O O O Si Si O O O Si Si Si O O Si O O O Si O O O Si O Hf Hf O Hf O O O Hf O O Hf O O O O O O Hf Hf Hf O O O O Hf O Hf Hf O O Hf Hf O O Hf O Hf Hf O Hf O Hf O Hf O O O O O Hf O O Hf O O O Hf O O O O O O O O O O O Hf O Hf Nb O O O O O Nb Zr O O O O O O Nb O O O O Zr O O O Nb Nb Nb O", "tags": "110110010111001001101111011001000100010100000111100100100011011010001010111222122112212221121211222211121221122221121111221122121121211221221112111111111111111111111111111", "positions_angstrom": [[4.004, 9.775, 11.574], [3.272, 6.663, 9.983], [6.627, 9.704, 5.56], [9.603, 0.92, 11.232], [7.896, 8.714, 12.776], [6.718, 4.893, 7.754], [4.509, 2.993, 8.467], [5.888, 2.914, 9.3], [7.6, 8.615, 7.852], [4.312, 6.424, 18.331], [6.472, 6.156, 12.434], [7.159, 9.52, 10.278], [5.556, 5.339, 5.417], [1.045, 4.351, 6.078], [4.151, 9.696, 9.967], [8.348, 3.036, 8.418], [1.243, 9.675, 5.691], [7.5, 4.556, 10.42], [10.485, 5.427, 11.765], [0.204, 8.68, 6.468], [3.291, 8.352, 12.003], [7.136, 9.858, 11.866], [0.341, 0.763, 12.28], [1.273, 8.451, 10.4], [4.457, 6.346, 7.537], [8.143, 0.666, 11.922], [2.338, 7.441, 11.036], [7.862, 9.688, 6.637], [9.864, 2.401, 6.381], [0.281, 4.74, 10.333], [4.021, 10.445, 8.577], [7.293, 3.114, 5.969], [2.915, 6.08, 5.444], [0.56, 3.173, 10.009], [3.371, 5.82, 8.6], [4.822, 3.277, 6.888], [7.117, 3.914, 8.998], [9.937, 10.37, 10.051], [1.555, 5.878, 6.333], [7.505, 5.981, 11.185], [3.652, 4.265, 9.017], [3.831, 10.454, 5.457], [1.917, 5.953, 7.915], [3.85, 1.557, 8.666], [6.113, 4.17, 6.416], [1.805, 1.517, 12.199], [6.951, 6.969, 10.011], [5.311, 8.224, 14.797], [5.514, 9.909, 12.166], [1.891, 1.73, 6.31], [5.171, 9.845, 7.595], [1.758, 2.588, 10.961], [8.015, 0.734, 7.126], [0.844, 2.901, 6.814], [5.17, 9.894, 14.961], [9.223, 9.119, 5.959], [2.683, 10.059, 7.742], [0.941, 3.118, 8.428], [10.466, 8.925, 9.612], [7.699, 8.273, 9.422], [2.395, 0.167, 6.255], [1.411, 6.392, 11.959], [2.256, 7.526, 15.62], [8.362, 2.306, 6.947], [3.022, 0.504, 11.87], [4.749, 7.971, 5.538], [0.517, 7.113, 6.076], [4.431, 6.442, 5.923], [9.239, 7.914, 9.792], [0.293, 8.938, 8.075], [9.738, 2.37, 10.531], [5.069, 9.499, 5.996], [9.962, 7.548, 16.462], [6.106, 2.193, 20.341], [9.137, 0.592, 18.954], [3.723, 9.18, 22.764], [4.84, 7.432, 23.052], [6.205, 0.429, 24.525], [2.753, 6.054, 20.432], [3.722, 5.686, 22.764], [4.838, 0.431, 23.05], [1.811, 4.09, 19.315], [4.276, 3.874, 17.389], [7.504, 9.174, 24.153], [3.723, 2.183, 22.762], [10.272, 7.432, 20.974], [8.973, 5.678, 22.764], [6.25, 2.175, 22.566], [8.648, 0.425, 24.575], [5.387, 9.933, 16.573], [5.262, 7.924, 17.074], [2.255, 9.179, 24.157], [0.72, 5.726, 20.288], [3.399, 3.933, 24.576], [6.455, 2.376, 15.954], [7.123, 7.588, 17.682], [8.648, 3.923, 24.574], [4.838, 3.934, 23.05], [8.653, 7.427, 24.581], [7.5, 2.174, 24.151], [1.156, 8.514, 17.117], [3.74, 10.471, 14.503], [8.77, 9.764, 15.176], [2.252, 2.181, 24.152], [3.72, 4.642, 19.222], [0.956, 3.932, 24.526], [8.975, 9.174, 22.763], [0.709, 9.125, 20.367], [0.087, 9.752, 18.47], [10.092, 7.426, 23.055], [10.088, 3.926, 23.051], [1.004, 9.17, 22.573], [7.503, 5.676, 24.153], [7.984, 9.826, 19.907], [6.265, 9.15, 20.529], [3.404, 7.434, 24.583], [1.112, 2.359, 20.341], [7.959, 2.427, 19.62], [9.386, 4.325, 16.373], [4.926, 3.805, 20.623], [6.251, 9.173, 22.569], [6.211, 7.427, 24.526], [9.032, 3.667, 18.309], [3.125, 8.853, 17.662], [6.206, 3.93, 24.524], [2.252, 5.682, 24.156], [10.421, 0.525, 20.79], [1.0, 2.175, 22.568], [10.35, 3.972, 20.932], [8.5, 6.37, 17.034], [6.251, 5.677, 22.568], [2.786, 1.602, 19.731], [1.001, 5.675, 22.57], [1.437, 5.018, 15.156], [7.195, 4.57, 17.613], [3.399, 0.433, 24.575], [8.972, 2.174, 22.76], [5.291, 0.371, 20.928], [0.961, 7.426, 24.531], [0.957, 0.431, 24.526], [5.49, 6.096, 16.07], [3.443, 7.769, 19.576], [0.898, 2.235, 15.971], [10.089, 0.426, 23.051], [1.827, 6.492, 14.236], [9.036, 6.179, 11.75], [0.145, 7.558, 13.844], [0.011, 4.453, 13.02], [2.609, 9.512, 20.199], [3.181, 1.195, 16.899], [5.793, 4.064, 16.396], [3.881, 0.349, 18.573], [3.68, 6.158, 13.628], [10.407, 2.246, 18.725], [4.994, 7.583, 20.955], [9.554, 5.521, 18.76], [5.696, 4.397, 14.428], [5.118, 9.054, 18.927], [5.483, 6.223, 14.086], [1.304, 7.478, 18.963], [5.435, 1.584, 18.647], [8.466, 1.169, 17.171], [7.894, 6.737, 14.995], [10.474, 3.512, 14.87], [1.135, 10.01, 15.733], [8.893, 2.17, 14.434], [1.988, 2.115, 13.686], [7.816, 1.079, 15.394], [8.934, 8.15, 14.322], [2.199, 0.95, 15.387], [6.448, 0.209, 14.339]]}, "structure_after_r2SCAN": {"cell_angstrom": [10.5, 10.5, 30.0], "elements": "Si O O Si O O Si O O O O O O O O O O O Si Si O Si O O O O Si Si O O Si O O Si Si O Si O Si Si O O O O Si Si O O O O O O O Si Si O O O Si Si Si O O Si O O O Si O O O Si O Hf Hf O Hf O O O Hf O O Hf O O O O O O Hf Hf Hf O O O O Hf O Hf Hf O O Hf Hf O O Hf O Hf Hf O Hf O Hf O Hf O O O O O Hf O O Hf O O O Hf O O O O O O O O O O O Hf O Hf Nb O O O O O Nb Zr O O O O O O Nb O O O O Zr O O O Nb Nb Nb O", "tags": "110110010111001001101111011001000100010100000111100100100011011010001010111222122112212221121211222211121221122221121111221122121121211221221112111111111111111111111111111", "positions_angstrom": [[4.071, 9.808, 11.584], [3.304, 6.692, 9.968], [6.627, 9.704, 5.56], [9.709, 1.07, 11.215], [8.037, 8.909, 12.674], [6.718, 4.893, 7.754], [4.509, 2.993, 8.467], [5.884, 2.924, 9.31], [7.6, 8.615, 7.852], [4.858, 6.966, 18.406], [6.712, 6.28, 12.495], [7.155, 9.657, 10.231], [5.556, 5.339, 5.417], [1.045, 4.351, 6.078], [4.176, 9.711, 9.975], [8.348, 3.036, 8.418], [1.243, 9.675, 5.691], [7.521, 4.614, 10.398], [10.652, 5.445, 11.81], [0.204, 8.68, 6.468], [3.342, 8.374, 12.021], [7.208, 10.04, 11.819], [0.397, 0.905, 12.32], [1.345, 8.515, 10.38], [4.457, 6.346, 7.537], [8.212, 0.841, 11.8], [2.382, 7.483, 11.019], [7.862, 9.688, 6.637], [9.864, 2.401, 6.381], [0.528, 4.807, 10.366], [4.021, 10.445, 8.577], [7.293, 3.114, 5.969], [2.915, 6.08, 5.444], [0.686, 3.235, 10.019], [3.371, 5.82, 8.6], [4.822, 3.277, 6.888], [7.117, 3.914, 8.998], [10.128, 10.538, 10.029], [1.555, 5.878, 6.333], [7.651, 6.031, 11.185], [3.652, 4.265, 9.017], [3.831, 10.454, 5.457], [1.917, 5.953, 7.915], [3.85, 1.557, 8.666], [6.113, 4.17, 6.416], [1.899, 1.577, 12.208], [7.053, 7.046, 10.05], [5.677, 8.585, 14.797], [5.581, 9.995, 12.173], [1.891, 1.73, 6.31], [5.171, 9.845, 7.595], [1.882, 2.567, 10.904], [8.015, 0.734, 7.126], [0.844, 2.901, 6.814], [5.583, 10.264, 14.881], [9.223, 9.119, 5.959], [2.683, 10.059, 7.742], [0.941, 3.118, 8.428], [10.536, 9.044, 9.624], [7.729, 8.377, 9.445], [2.395, 0.167, 6.255], [1.514, 6.475, 12.012], [2.631, 8.087, 15.625], [8.362, 2.306, 6.947], [3.048, 0.475, 11.916], [4.749, 7.971, 5.538], [0.517, 7.113, 6.076], [4.431, 6.442, 5.923], [9.267, 8.115, 9.886], [0.293, 8.938, 8.075], [9.822, 2.529, 10.546], [5.069, 9.499, 5.996], [10.54, 8.027, 16.621], [6.557, 2.784, 20.41], [9.574, 1.104, 19.002], [4.218, 9.805, 22.816], [5.335, 8.056, 23.105], [6.7, 1.053, 24.577], [3.258, 6.662, 20.489], [4.216, 6.31, 22.816], [5.333, 1.055, 23.102], [2.263, 4.69, 19.416], [4.701, 4.415, 17.505], [7.999, 9.799, 24.206], [4.218, 2.807, 22.814], [10.788, 8.066, 21.04], [9.468, 6.302, 22.817], [6.744, 2.799, 22.619], [9.143, 1.049, 24.628], [6.09, 10.399, 16.436], [5.822, 8.428, 17.107], [2.75, 9.803, 24.21], [1.211, 6.372, 20.344], [3.894, 4.557, 24.629], [6.862, 2.798, 16.122], [7.656, 8.096, 17.701], [9.143, 4.548, 24.626], [5.333, 4.558, 23.102], [9.148, 8.051, 24.634], [7.995, 2.798, 24.203], [1.644, 9.079, 17.201], [4.117, 10.851, 14.583], [9.02, 10.046, 15.083], [2.747, 2.806, 24.205], [4.186, 5.23, 19.325], [1.451, 4.556, 24.578], [9.47, 9.799, 22.816], [1.236, 9.747, 20.435], [0.622, 10.353, 18.558], [10.587, 8.051, 23.108], [10.583, 4.55, 23.103], [1.498, 9.794, 22.625], [7.998, 6.3, 24.206], [8.53, 10.313, 20.038], [6.755, 9.74, 20.576], [3.899, 8.058, 24.636], [1.539, 2.943, 20.379], [8.421, 2.9, 19.715], [9.817, 4.796, 16.647], [5.396, 4.408, 20.708], [6.746, 9.797, 22.621], [6.706, 8.051, 24.579], [9.52, 4.332, 18.674], [3.668, 9.344, 17.66], [6.701, 4.554, 24.577], [2.747, 6.306, 24.208], [10.922, 1.127, 20.867], [1.494, 2.799, 22.621], [10.709, 4.574, 20.885], [9.072, 6.885, 17.091], [6.745, 6.301, 22.62], [3.231, 2.217, 19.802], [1.496, 6.3, 22.623], [1.431, 5.711, 14.954], [7.64, 5.036, 17.87], [3.894, 1.057, 24.627], [9.467, 2.798, 22.813], [5.77, 0.97, 20.97], [1.456, 8.05, 24.584], [1.452, 1.055, 24.578], [6.058, 6.539, 16.152], [3.967, 8.35, 19.591], [1.572, 2.952, 15.97], [10.584, 1.05, 23.103], [2.154, 7.139, 14.197], [9.206, 6.203, 11.692], [0.538, 8.225, 13.702], [0.106, 4.443, 13.032], [3.147, 10.118, 20.202], [3.682, 1.659, 16.947], [6.274, 4.525, 16.614], [4.327, 0.942, 18.677], [4.001, 6.469, 13.778], [10.822, 2.794, 18.742], [5.484, 8.203, 21.001], [10.066, 6.231, 18.89], [6.019, 4.728, 14.632], [5.652, 9.667, 18.928], [5.796, 6.515, 14.174], [1.83, 8.079, 19.052], [5.862, 2.206, 18.718], [8.69, 1.119, 17.275], [8.501, 7.074, 15.026], [10.728, 3.933, 15.037], [1.496, 10.62, 15.861], [9.277, 2.432, 14.798], [2.237, 2.257, 13.613], [8.009, 1.358, 15.546], [9.236, 8.541, 14.146], [2.651, 1.443, 15.43], [6.784, 0.616, 14.157]]}, "run_times": ["melt and quench of 2 cells with the learned potential PET-MAD, 64 runs (171 atoms): 4,089 to 6,558 s each on 4 vCPUs (AMD EPYC).", "r²SCAN relaxation, 128 runs (171 atoms): 105 to 1,025 s each on 16 vCPUs (AMD EPYC, Intel Xeon).", "HSE06 single point, 4 runs (171 atoms): 503 to 756 s each on 16 vCPUs (AMD EPYC)."]}